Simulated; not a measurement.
{"series": "Permittivity and gap: perovskite BaZrO₃ with 1 In for Zr and 1 M for Zr in 8 formula units, in the lowest arrangement found, stress-free", "what_changes": "M", "about": "These values are gathered from the members' own records, and the series may have further members that aren't given here. A pair of members is compared in the methods that have both. The methods disagree on it if two put it in opposite orders, each by more than any stated margin, and it's otherwise too close to tell if one is within that margin. Signs are counted likewise. A percentage is null where the mean size is within the margin. Agreement between methods doesn't show that they're right.", "quantities": [{"quantity": "1000 over the mean static permittivity", "methods_and_checks": ["DFT in VASP at 0 K, in small ordered cells, from structures that the learned potential PET-MAD proposed. Each functional has its own relaxations. A ferroelectric cell's permittivity is that of one frozen domain. So a dopant or strain that makes it more polar can lower it here, and yet raise it at room temperature, by bringing the Curie point nearer. No such permittivity has a check against measurements. Of the checks against measurements that bear on such cells, r²SCAN+rVV10 passed 2 and missed 1, as the members' records say. It missed the check of changes with doping and alloying. A doped cell is one arrangement in one shape of cell, either of which can decide the sign of a change."], "members": [{"member": "Nb", "note": "As the cell repeats, its added Nb and In atoms form endless rows of sites under 4 Å apart. Its own record lists a doubt.", "r²SCAN+rVV10": 16.1, "PBEsol": 13.9, "LDA": 18.2}, {"member": "Ta", "note": "As the cell repeats, its added Ta and In atoms form endless rows of sites under 4 Å apart. Its own record lists a doubt.", "r²SCAN+rVV10": 20.0, "PBEsol": 17.5, "LDA": 20.6}], "agreement": {"margin": 0.4, "all methods": {"on_each_member's_sign": {"agree": 2, "disagree": 0}, "on_each_pair's_order": {"agree": 1, "disagree": 0}}, "PBEsol against r²SCAN+rVV10": {"on_each_member's_sign": {"agree": 2, "disagree": 0}, "on_each_pair's_order": {"agree": 1, "disagree": 0}, "mean_difference": -2.35, "mean_absolute_difference_as_percent_of_the_mean_size": 13.0, "mean_absolute_difference_in_changes_between_members_as_percent_of_their_mean_size": 7.7}, "LDA against r²SCAN+rVV10": {"on_each_member's_sign": {"agree": 2, "disagree": 0}, "on_each_pair's_order": {"agree": 1, "disagree": 0}, "mean_difference": 1.35, "mean_absolute_difference_as_percent_of_the_mean_size": 7.5, "mean_absolute_difference_in_changes_between_members_as_percent_of_their_mean_size": 38.5}}}, {"quantity": "the permittivity between fields of ±1 MV/cm along the most polarisable axis", "methods_and_checks": ["DFT in VASP at 0 K, in small ordered cells, from structures that the learned potential PET-MAD proposed. Each functional has its own relaxations. For such cells it has no check against measurements. A doped cell is one arrangement in one shape of cell, either of which can decide the sign of a change."], "members": [{"member": "Nb", "note": "As the cell repeats, its added Nb and In atoms form endless rows of sites under 4 Å apart. Its own record lists a doubt.", "r²SCAN+rVV10": 64.2, "PBEsol": 74.9, "LDA": 58.9}, {"member": "Ta", "note": "As the cell repeats, its added Ta and In atoms form endless rows of sites under 4 Å apart. Its own record lists a doubt.", "r²SCAN+rVV10": 52.5, "PBEsol": 61.2, "LDA": 51.2}], "agreement": {"margin": 1.8, "all methods": {"on_each_member's_sign": {"agree": 2, "disagree": 0}, "on_each_pair's_order": {"agree": 1, "disagree": 0}}, "PBEsol against r²SCAN+rVV10": {"on_each_member's_sign": {"agree": 2, "disagree": 0}, "on_each_pair's_order": {"agree": 1, "disagree": 0}, "mean_difference": 9.7, "mean_absolute_difference_as_percent_of_the_mean_size": 16.6, "mean_absolute_difference_in_changes_between_members_as_percent_of_their_mean_size": 17.1}, "LDA against r²SCAN+rVV10": {"on_each_member's_sign": {"agree": 2, "disagree": 0}, "on_each_pair's_order": {"agree": 1, "disagree": 0}, "mean_difference": -3.3, "mean_absolute_difference_as_percent_of_the_mean_size": 5.7, "mean_absolute_difference_in_changes_between_members_as_percent_of_their_mean_size": 34.2}}}, {"quantity": "the gap, in eV", "methods_and_checks": ["DFT in VASP at 0 K, in small ordered cells, from structures that the learned potential PET-MAD proposed. Each functional has its own relaxations, but for the hybrids and any G₀W₀, which are on the r²SCAN+rVV10 structures. Of the checks against measurements that bear on such cells, HSE06 passed 1 and missed none, as the members' records say. A doped cell is one arrangement in one shape of cell, either of which can decide the sign of a change."], "members": [{"member": "Nb", "note": "As the cell repeats, its added Nb and In atoms form endless rows of sites under 4 Å apart. Its own record lists a doubt.", "r²SCAN+rVV10": 2.95, "PBEsol": 2.52, "LDA": 2.46, "HSE06": 3.97, "dielectric-dependent hybrid": 4.28}, {"member": "Ta", "note": "As the cell repeats, its added Ta and In atoms form endless rows of sites under 4 Å apart. Its own record lists a doubt.", "r²SCAN+rVV10": 3.27, "PBEsol": 2.78, "LDA": 2.71, "HSE06": 4.28, "dielectric-dependent hybrid": 4.62}], "agreement": {"margin": 0.02, "all methods": {"on_each_member's_sign": {"agree": 2, "disagree": 0}, "on_each_pair's_order": {"agree": 1, "disagree": 0}}, "PBEsol against r²SCAN+rVV10": {"on_each_member's_sign": {"agree": 2, "disagree": 0}, "on_each_pair's_order": {"agree": 1, "disagree": 0}, "mean_difference": -0.46, "mean_absolute_difference_as_percent_of_the_mean_size": 14.8, "mean_absolute_difference_in_changes_between_members_as_percent_of_their_mean_size": 18.8}, "LDA against r²SCAN+rVV10": {"on_each_member's_sign": {"agree": 2, "disagree": 0}, "on_each_pair's_order": {"agree": 1, "disagree": 0}, "mean_difference": -0.525, "mean_absolute_difference_as_percent_of_the_mean_size": 16.9, "mean_absolute_difference_in_changes_between_members_as_percent_of_their_mean_size": 21.9}, "HSE06 against r²SCAN+rVV10": {"on_each_member's_sign": {"agree": 2, "disagree": 0}, "on_each_pair's_order": {"agree": 1, "disagree": 0}, "mean_difference": 1.02, "mean_absolute_difference_as_percent_of_the_mean_size": 32.6, "mean_absolute_difference_in_changes_between_members_as_percent_of_their_mean_size": 3.1}, "dielectric-dependent hybrid against r²SCAN+rVV10": {"on_each_member's_sign": {"agree": 2, "disagree": 0}, "on_each_pair's_order": {"agree": 1, "disagree": 0}, "mean_difference": 1.34, "mean_absolute_difference_as_percent_of_the_mean_size": 43.1, "mean_absolute_difference_in_changes_between_members_as_percent_of_their_mean_size": 6.3}}}]}